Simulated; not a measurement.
{"formula": "Sb2Se3", "space_group": "Pnma", "property": "relaxed structure and ground state", "method": {"name": "LDA", "program": "dft", "in_general": "The crystal is relaxed with density functional theory in a plane-wave PAW code, using LDA, the local density approximation, with spin. DFT starts from a learned potential's guess (PET-MAD or PET-OMat) where that lies near the starting structure, and from the starting structure too where the guess goes far. A few collinear magnetic orders are tried wherever a moment survives, and the relaxation keeps the starting symmetry unless such an order lowers it. All this is at 0 K, for perfectly ordered crystals, without zero-point energy, spin–orbit coupling, a Hubbard U or long-range dispersion forces.", "caveats": ["Its PAW files were made for PBE, and in tests two programs' LDA formation energies typically differed by 0.01 eV per atom, and by 0.02 in oxides."]}, "values": {"volume_Å3_per_atom": 25.6, "density_g_per_cm3": 6.23, "formation_energy_eV_per_atom": -0.246, "band_gap_eV": 0.71, "least_direct_gap_eV": 0.76, "magnetic_order": "none"}, "structure": {"cell": {"a": 11.533, "b": 3.955, "c": 11.222}, "sites": [["Sb", "4c", 0.0197, 0.25, 0.1714], ["Sb", "4c", 0.3474, 0.25, 0.9617], ["Se", "4c", 0.0552, 0.25, 0.6326], ["Se", "4c", 0.2167, 0.25, 0.3024], ["Se", "4c", 0.3706, 0.25, 0.5534]], "relaxed_in": "LDA", "starting_structure": "a measured one from the Crystallography Open Database", "before_relaxation": {"space_group": "Pnma", "cell": {"a": 11.68, "b": 3.98, "c": 11.58}, "sites": [["Sb", "4c", 0.0305, 0.25, 0.172], ["Sb", "4c", 0.3522, 0.25, 0.9603], ["Se", "4c", 0.0534, 0.25, 0.6268], ["Se", "4c", 0.2132, 0.25, 0.3065], ["Se", "4c", 0.3698, 0.25, 0.5566]]}}, "measured": ["Measured at an unlisted temperature: a = 11.680 Å, b = 3.980 Å and c = 11.580 Å (Zeitschrift für anorganische und allgemeine Chemie 263, 280, 1953; COD 1537807). The relaxed volume is 4.9% smaller. In the measured cell, the relaxed fractional coordinates put every atom within 0.13 Å of its measured place."], "notes_on_the_results": {"notes": ["Relaxed Sb₂Se₃: space group Pnma, 20 atoms in the primitive cell, 25.60 Å³ per atom, 6.23 g/cm³", "Neighbours: Sb1 has 6 Se (3 at 2.70 to 2.71 and 3 at 3.05 to 3.08 Å) [1 more Se at 3.51 Å]. Sb2 has 7 Se (5 at 2.62 to 2.98 and 2 at 3.36 Å). Se1 has 5 Sb (1 at 2.62, 2 at 2.98 and 2 at 3.08 Å). Se2 has 3 Sb (1 at 2.71 and 2 at 2.77 Å). Se3 has 5 Sb (2 at 2.70, 1 at 3.05 and 2 at 3.36 Å, the nearest two 94° apart). The shortest Sb–Sb distance is 3.96 Å.", "The strongest bonds, judged by their lengths, form layers, and the shortest contact between those is Se–Se at 3.33 Å.", "Formation energy: −0.246 eV per atom, from rhombohedral Sb (space group R-3m) and trigonal Se (space group P3_121).", "Magnetism: no moments survive from a start with parallel spins.", "Band gap (LDA): 0.71 eV, indirect, from a point near k = (0, 0, 0.2) to a point near k = (0.33, 0.29, 0). The least direct gap is 0.76 eV, at a point near k = (0, 0, 0.2). Here k is in the reciprocal axes of the conventional cell."]}, "run_times": {"this_calculation": ["LDA single point (20 atoms, 20 k-points, spin-polarised): 1.7 min on 4 vCPUs (Intel Xeon).", "LDA relaxation, 3 runs (20 atoms): from 44 s (40 k-points, 2 steps) to 75 s (40 k-points, 12 steps) on 16 vCPUs (Intel Xeon), summing to 3.2 min.", "LDA single point with band energies, 2 runs (20 atoms, 60 k-points): 17 s (bands at 32 k-points) and 18 s (bands at 66 k-points) on 16 vCPUs (Intel Xeon).", "LDA single point with band energies (20 atoms, 60 k-points, bands at 6 k-points): 69 s on 4 vCPUs (Intel Xeon).", "Together these used 72 vCPU-minutes."]}}